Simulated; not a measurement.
{"series": "A free film of ZrO2 with faces that come from the fluorite cube's {111}, 5 layers of cations thick, at its crystal's own lattice, with 6 × (H2O taken up) on each face of the cell", "what_changes": "the phase and its face", "about": "These values are gathered from the members' own records, and the series may have further members that aren't given here. A pair of members is compared in the methods that have both. The methods disagree on it if two put it in opposite orders, each by more than any stated margin, and it's otherwise too close to tell if one is within that margin. Signs are counted likewise. A percentage is null where the mean size is within the margin. Agreement between methods doesn't show that they're right.", "quantities": [{"quantity": "the mean surface energy of its two faces, against free H2O at 0 K, in J/m²", "methods_and_checks": ["Single points, in VASP unless another code is named, on r²SCAN+rVV10 structures that the learned potential PET-MAD searched, at 0 K with static nuclei. One-shot HSE06 is HSE06's energy and levels on r²SCAN+rVV10's orbitals, without self-consistency. r²SCAN+rVV10's adsorption energies of water, with no vibrations, against 10 heats measured on oxides' powders: 39% off on average (our mark is 25%), and 10 are too large in size; the changes between them are 59% off (mark 50%), and 26 of 33 go the right way. This missed our marks. r²SCAN+rVV10's adsorption energies of water and ammonia, with no vibrations, against 6 from thermal desorption off single faces of TiO2 and MgO: 24% off on average (our mark is 25%), and 5 are too large in size; the changes between them are 40% off (mark 50%), and 6 of 6 go the right way. This met our marks. r²SCAN+rVV10's surface energies with water, against 7 measured on powders: 62% off on average (our mark is 25%), and 0 are too large in size; the changes between them are 92% off (mark 50%), and 13 of 17 go the right way. This missed our marks. A search with twice the effort, from another seed, found a lower form, by over 0.02 J/m², in 3 of 34 films with an ending or moved ions that keep their phase. The largest gain was 0.09 J/m², or 8% of their mean surface energy. The records give the forms so found, but a film with no such start may have missed as much."], "members": [{"member": "monoclinic (P2₁/c), (-111)", "note": "Some of its molecules are on no cation, and its levels depend on how those are turned, so they aren't compared.", "r²SCAN+rVV10": -0.954, "r²SCAN": -0.896, "PBEsol": -1.019, "LDA": -1.568, "one-shot HSE06": -0.674}, {"member": "monoclinic (P2₁/c), (111)", "note": "It lies on another cut of the crystal than the one that breaks the fewest bonds, on which it ended higher or left its phase. Its cut leaves part of a rumpled layer on each face, so each of its layers here joins parts of two. Like films may lie on either cut, and a difference between them can be mainly due to that. The bare film that its change counts from lies on another cut of the crystal, so that change includes rearranging the film from one cut to the other. Some of its molecules are on no cation, and its levels depend on how those are turned, so they aren't compared.", "r²SCAN+rVV10": -0.723, "r²SCAN": -0.682, "PBEsol": -0.764, "LDA": -1.293, "one-shot HSE06": -0.467}, {"member": "polar orthorhombic (Pca2₁), (111)", "note": "Its faces have over 11 μC/cm² of uncancelled charge. Some of its molecules are on no cation, and its levels depend on how those are turned, so they aren't compared."}, {"member": "tetragonal (P4₂/nmc), (101)", "note": "Some of its molecules are on no cation, and its levels depend on how those are turned, so they aren't compared.", "r²SCAN+rVV10": -0.865, "r²SCAN": -0.818, "PBEsol": -0.905, "LDA": -1.442, "one-shot HSE06": -0.585}], "agreement": {"margin": 0.02, "all methods": {"on_each_member's_sign": {"agree": 3, "disagree": 0}, "on_each_pair's_order": {"agree": 3, "disagree": 0}}, "r²SCAN against r²SCAN+rVV10": {"on_each_member's_sign": {"agree": 3, "disagree": 0}, "on_each_pair's_order": {"agree": 3, "disagree": 0}, "mean_difference": 0.0487, "mean_absolute_difference_as_percent_of_the_mean_size": 5.7, "mean_absolute_difference_in_changes_between_members_as_percent_of_their_mean_size": 7.4}, "PBEsol against r²SCAN+rVV10": {"on_each_member's_sign": {"agree": 3, "disagree": 0}, "on_each_pair's_order": {"agree": 3, "disagree": 0}, "mean_difference": -0.0487, "mean_absolute_difference_as_percent_of_the_mean_size": 5.7, "mean_absolute_difference_in_changes_between_members_as_percent_of_their_mean_size": 10.8}, "LDA against r²SCAN+rVV10": {"on_each_member's_sign": {"agree": 3, "disagree": 0}, "on_each_pair's_order": {"agree": 3, "disagree": 0}, "mean_difference": -0.587, "mean_absolute_difference_as_percent_of_the_mean_size": 69.3, "mean_absolute_difference_in_changes_between_members_as_percent_of_their_mean_size": 19.0}, "one-shot HSE06 against r²SCAN+rVV10": {"on_each_member's_sign": {"agree": 3, "disagree": 0}, "on_each_pair's_order": {"agree": 3, "disagree": 0}, "mean_difference": 0.272, "mean_absolute_difference_as_percent_of_the_mean_size": 32.1, "mean_absolute_difference_in_changes_between_members_as_percent_of_their_mean_size": 10.4}}}, {"quantity": "the film's energy over the compound's usual crystal, against free H2O at 0 K, in meV per cation", "methods_and_checks": ["Single points, in VASP unless another code is named, on r²SCAN+rVV10 structures that the learned potential PET-MAD searched, at 0 K with static nuclei. One-shot HSE06 is HSE06's energy and levels on r²SCAN+rVV10's orbitals, without self-consistency. r²SCAN+rVV10's adsorption energies of water, with no vibrations, against 10 heats measured on oxides' powders: 39% off on average (our mark is 25%), and 10 are too large in size; the changes between them are 59% off (mark 50%), and 26 of 33 go the right way. This missed our marks. r²SCAN+rVV10's adsorption energies of water and ammonia, with no vibrations, against 6 from thermal desorption off single faces of TiO2 and MgO: 24% off on average (our mark is 25%), and 5 are too large in size; the changes between them are 40% off (mark 50%), and 6 of 6 go the right way. This met our marks. r²SCAN+rVV10's surface energies with water, against 7 measured on powders: 62% off on average (our mark is 25%), and 0 are too large in size; the changes between them are 92% off (mark 50%), and 13 of 17 go the right way. This missed our marks. A search with twice the effort, from another seed, found a lower form, by over 0.02 J/m², in 3 of 34 films with an ending or moved ions that keep their phase. The largest gain was 0.09 J/m², or 8% of their mean surface energy. The records give the forms so found, but a film with no such start may have missed as much."], "members": [{"member": "monoclinic (P2₁/c), (-111)", "note": "Some of its molecules are on no cation, and its levels depend on how those are turned, so they aren't compared.", "r²SCAN+rVV10": -264.3, "r²SCAN": -248.2, "PBEsol": -282.4, "LDA": -434.4, "one-shot HSE06": -186.6}, {"member": "monoclinic (P2₁/c), (111)", "note": "It lies on another cut of the crystal than the one that breaks the fewest bonds, on which it ended higher or left its phase. Its cut leaves part of a rumpled layer on each face, so each of its layers here joins parts of two. Like films may lie on either cut, and a difference between them can be mainly due to that. The bare film that its change counts from lies on another cut of the crystal, so that change includes rearranging the film from one cut to the other. Some of its molecules are on no cation, and its levels depend on how those are turned, so they aren't compared.", "r²SCAN+rVV10": -222.9, "r²SCAN": -210.3, "PBEsol": -235.6, "LDA": -398.7, "one-shot HSE06": -144.2}, {"member": "polar orthorhombic (Pca2₁), (111)", "note": "Its faces have over 11 μC/cm² of uncancelled charge. Some of its molecules are on no cation, and its levels depend on how those are turned, so they aren't compared.", "r²SCAN+rVV10": -171.2, "r²SCAN": -143.2, "PBEsol": -169.2, "LDA": -335.8, "one-shot HSE06": -68.2}, {"member": "tetragonal (P4₂/nmc), (101)", "note": "Some of its molecules are on no cation, and its levels depend on how those are turned, so they aren't compared.", "r²SCAN+rVV10": -184.7, "r²SCAN": -152.4, "PBEsol": -178.2, "LDA": -354.5, "one-shot HSE06": -69.5}], "agreement": {"margin": 3.0, "all methods": {"on_each_member's_sign": {"agree": 4, "disagree": 0}, "on_each_pair's_order": {"agree": 5, "disagree": 0, "too_close_to_tell": 1}}, "r²SCAN against r²SCAN+rVV10": {"on_each_member's_sign": {"agree": 4, "disagree": 0}, "on_each_pair's_order": {"agree": 6, "disagree": 0}, "mean_difference": 22.2, "mean_absolute_difference_as_percent_of_the_mean_size": 10.6, "mean_absolute_difference_in_changes_between_members_as_percent_of_their_mean_size": 22.4}, "PBEsol against r²SCAN+rVV10": {"on_each_member's_sign": {"agree": 4, "disagree": 0}, "on_each_pair's_order": {"agree": 6, "disagree": 0}, "mean_difference": -5.57, "mean_absolute_difference_as_percent_of_the_mean_size": 4.7, "mean_absolute_difference_in_changes_between_members_as_percent_of_their_mean_size": 27.9}, "LDA against r²SCAN+rVV10": {"on_each_member's_sign": {"agree": 4, "disagree": 0}, "on_each_pair's_order": {"agree": 6, "disagree": 0}, "mean_difference": -170.0, "mean_absolute_difference_as_percent_of_the_mean_size": 80.7, "mean_absolute_difference_in_changes_between_members_as_percent_of_their_mean_size": 10.7}, "one-shot HSE06 against r²SCAN+rVV10": {"on_each_member's_sign": {"agree": 4, "disagree": 0}, "on_each_pair's_order": {"agree": 5, "disagree": 0, "too_close_to_tell": 1}, "mean_difference": 93.7, "mean_absolute_difference_as_percent_of_the_mean_size": 44.4, "mean_absolute_difference_in_changes_between_members_as_percent_of_their_mean_size": 43.1}}}, {"quantity": "the energy of the change from the bare film, against free H2O at 0 K, in eV for each (H2O taken up)", "methods_and_checks": ["Single points, in VASP unless another code is named, on r²SCAN+rVV10 structures that the learned potential PET-MAD searched, at 0 K with static nuclei. One-shot HSE06 is HSE06's energy and levels on r²SCAN+rVV10's orbitals, without self-consistency. r²SCAN+rVV10's adsorption energies of water, with no vibrations, against 10 heats measured on oxides' powders: 39% off on average (our mark is 25%), and 10 are too large in size; the changes between them are 59% off (mark 50%), and 26 of 33 go the right way. This missed our marks. r²SCAN+rVV10's adsorption energies of water and ammonia, with no vibrations, against 6 from thermal desorption off single faces of TiO2 and MgO: 24% off on average (our mark is 25%), and 5 are too large in size; the changes between them are 40% off (mark 50%), and 6 of 6 go the right way. This met our marks. r²SCAN+rVV10's surface energies with water, against 7 measured on powders: 62% off on average (our mark is 25%), and 0 are too large in size; the changes between them are 92% off (mark 50%), and 13 of 17 go the right way. This missed our marks. A search with twice the effort, from another seed, found a lower form, by over 0.02 J/m², in 3 of 34 films with an ending or moved ions that keep their phase. The largest gain was 0.09 J/m², or 8% of their mean surface energy. The records give the forms so found, but a film with no such start may have missed as much."], "members": [{"member": "monoclinic (P2₁/c), (-111)", "note": "Some of its molecules are on no cation, and its levels depend on how those are turned, so they aren't compared.", "r²SCAN+rVV10": -1.07, "r²SCAN": -0.94, "PBEsol": -0.97, "LDA": -1.321, "one-shot HSE06": -0.793}, {"member": "monoclinic (P2₁/c), (111)", "note": "It lies on another cut of the crystal than the one that breaks the fewest bonds, on which it ended higher or left its phase. Its cut leaves part of a rumpled layer on each face, so each of its layers here joins parts of two. Like films may lie on either cut, and a difference between them can be mainly due to that. The bare film that its change counts from lies on another cut of the crystal, so that change includes rearranging the film from one cut to the other. Some of its molecules are on no cation, and its levels depend on how those are turned, so they aren't compared.", "r²SCAN+rVV10": -1.175, "r²SCAN": -1.039, "PBEsol": -1.052, "LDA": -1.445, "one-shot HSE06": -0.879}, {"member": "polar orthorhombic (Pca2₁), (111)", "note": "Its faces have over 11 μC/cm² of uncancelled charge. Some of its molecules are on no cation, and its levels depend on how those are turned, so they aren't compared.", "r²SCAN+rVV10": -1.1, "r²SCAN": -0.964, "PBEsol": -0.984, "LDA": -1.357, "one-shot HSE06": -0.81}, {"member": "tetragonal (P4₂/nmc), (101)", "note": "Some of its molecules are on no cation, and its levels depend on how those are turned, so they aren't compared.", "r²SCAN+rVV10": -1.1, "r²SCAN": -0.973, "PBEsol": -0.992, "LDA": -1.349, "one-shot HSE06": -0.825}], "agreement": {"margin": 0.03, "all methods": {"on_each_member's_sign": {"agree": 4, "disagree": 0}, "on_each_pair's_order": {"agree": 3, "disagree": 0, "too_close_to_tell": 3}}, "r²SCAN against r²SCAN+rVV10": {"on_each_member's_sign": {"agree": 4, "disagree": 0}, "on_each_pair's_order": {"agree": 3, "disagree": 0, "too_close_to_tell": 3}, "mean_difference": 0.132, "mean_absolute_difference_as_percent_of_the_mean_size": 11.9, "mean_absolute_difference_in_changes_between_members_as_percent_of_their_mean_size": 10.5}, "PBEsol against r²SCAN+rVV10": {"on_each_member's_sign": {"agree": 4, "disagree": 0}, "on_each_pair's_order": {"agree": 3, "disagree": 0, "too_close_to_tell": 3}, "mean_difference": 0.112, "mean_absolute_difference_as_percent_of_the_mean_size": 10.1, "mean_absolute_difference_in_changes_between_members_as_percent_of_their_mean_size": 24.4}, "LDA against r²SCAN+rVV10": {"on_each_member's_sign": {"agree": 4, "disagree": 0}, "on_each_pair's_order": {"agree": 3, "disagree": 0, "too_close_to_tell": 3}, "mean_difference": -0.257, "mean_absolute_difference_as_percent_of_the_mean_size": 23.1, "mean_absolute_difference_in_changes_between_members_as_percent_of_their_mean_size": 21.9}, "one-shot HSE06 against r²SCAN+rVV10": {"on_each_member's_sign": {"agree": 4, "disagree": 0}, "on_each_pair's_order": {"agree": 3, "disagree": 0, "too_close_to_tell": 3}, "mean_difference": 0.285, "mean_absolute_difference_as_percent_of_the_mean_size": 25.6, "mean_absolute_difference_in_changes_between_members_as_percent_of_their_mean_size": 24.1}}}, {"quantity": "the mean surface stress, in N/m", "methods_and_checks": ["Single points, in VASP unless another code is named, on r²SCAN+rVV10 structures that the learned potential PET-MAD searched, at 0 K with static nuclei. One-shot HSE06 is HSE06's energy and levels on r²SCAN+rVV10's orbitals, without self-consistency. It hasn't been checked against measurements. A search with twice the effort, from another seed, found a lower form, by over 0.02 J/m², in 3 of 34 films with an ending or moved ions that keep their phase. The largest gain was 0.09 J/m², or 8% of their mean surface energy. The records give the forms so found, but a film with no such start may have missed as much."], "members": [{"member": "monoclinic (P2₁/c), (-111)", "note": "Some of its molecules are on no cation, and its levels depend on how those are turned, so they aren't compared.", "r²SCAN+rVV10": 1.36}, {"member": "monoclinic (P2₁/c), (111)", "note": "It lies on another cut of the crystal than the one that breaks the fewest bonds, on which it ended higher or left its phase. Its cut leaves part of a rumpled layer on each face, so each of its layers here joins parts of two. Like films may lie on either cut, and a difference between them can be mainly due to that. The bare film that its change counts from lies on another cut of the crystal, so that change includes rearranging the film from one cut to the other. Some of its molecules are on no cation, and its levels depend on how those are turned, so they aren't compared.", "r²SCAN+rVV10": -0.4}, {"member": "polar orthorhombic (Pca2₁), (111)", "note": "Its faces have over 11 μC/cm² of uncancelled charge. Some of its molecules are on no cation, and its levels depend on how those are turned, so they aren't compared."}, {"member": "tetragonal (P4₂/nmc), (101)", "note": "Some of its molecules are on no cation, and its levels depend on how those are turned, so they aren't compared.", "r²SCAN+rVV10": 0.24}]}]}